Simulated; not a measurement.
{"formula": "CrO2", "space_group": "Pnma", "property": "magnetic ground state among collinear orders", "method": {"name": "r²SCAN+U (U = 1 eV on Cr)", "program": "dft", "known_error": "On oxides and halides with a U in our tests, it told rightly whether a magnet has a net moment or is an antiferromagnet in 158 of 184, missed measured ordered moments by 0.3 μB on average, and gave an order to 10 of 11 that really have none. Its competing phases and elements may have used one too. Put on one zero, their energies agreed within 0.13 meV per atom in nine of ten, but about one magnetic run in fifty ended in another state."}, "notes": ["The moments are spins alone, and a site's is that within a sphere whose radius is about 0.4 of its atom's shortest bond.", "A label such as O1 counts that element's sites, in the structure's order.", "The polarisation is averaged over about 0.1 eV."], "caution": "Some of these results are doubtful; see the notes after them.", "values": {"magnetic_order": "ferromagnetic", "kind_of_order_is_decided_in_this_method": true, "net_moment_μB_per_formula_unit": 2.0, "magnetisation_T": 0.75, "site_moments_μB": {"Cr": 1.88, "O1": -0.19, "O2": -0.11}, "spin_polarisation_at_fermi_level_percent": 100, "whole_band_gap_of_the_insulating_spin_eV": 3.45, "list_of_orders": [{"order": "parallel spins", "energy_meV_per_magnetic_atom": 0}, {"order": "spins opposed in half of the Cr–Cr pairs at 2.93 Å and none at 3.43 Å", "energy_meV_per_magnetic_atom": 72}, {"order": "spins opposed in 3/8 of the Cr–Cr pairs at 2.93 Å and 1/4 at 3.43 Å", "energy_meV_per_magnetic_atom": 91}, {"order": "spins opposed in none of the Cr–Cr pairs at 2.93 Å and half at 3.43 Å", "energy_meV_per_magnetic_atom": 96}]}, "measured": ["Measured on CrO2 (rutile, P42/mnm): saturation magnetisation 0.647 T (293 K).", "Measured on CrO2 (P42/mnm): saturation magnetisation 0.643 T.", "Measured on CrO2 (P42/mnm): saturation magnetisation 0.62 T (293 K).", "Measured on CrO2 (P42/mnm): saturation moment per atom 0.677 μB (0 K).", "Measured on CrO2 (P42/mnm): saturation moment per atom 0.667 μB (0 K).", "Measured on CrO2 (P42/mnm): saturation moment per atom 0.69 μB (0 K)."], "structure": {"cell": {"a": 9.192, "b": 2.928, "c": 4.641}, "sites": [["Cr", "4c", 0.1384, 0.25, -0.0121], ["O", "4c", 0.2786, 0.25, 0.6996], ["O", "4c", 0.4612, 0.25, 0.3043]], "relaxed_in": "r²SCAN+U (U = 1 eV on Cr)", "starting_structure": "a calculated one from the Materials Project"}, "ground_state": {"method": "r²SCAN+U", "program": "dft", "energy_above_hull_meV_per_atom": 76}, "notes_on_the_results": {"notes": ["By their coarse meshes of k-points, the list's energies can be several meV off.", "The crystal lies 76 meV per atom above another structure of this formula, one from the Materials Project in space group P4_2/mnm.", "This is the lowest state found from 20 collinear starts. The list's distances and energies, per Cr, are from rougher runs with fewer k-points, on the structure relaxed from parallel spins. With the two compared states relaxed and with the full k-points, the best other state lies 68 meV per Cr higher. The list leaves out further states, from +144 up.", "The electrons with a U may settle in several states, and this is the lowest that a search found in this cell.", "It is a half-metal, with its gap in the minority spin.", "The crystal comes out as a metal with its U, which suits insulators: a U favours moments, and an order of charges or orbitals that would open a gap can be missed."]}}